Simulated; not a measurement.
{"formula": "NaZnSc(SO4)3", "space_group": "R3c", "property": "band gap", "method": {"name": "HSE06, without phonons or spin–orbit coupling, but for the values that name the coupling", "program": "dft"}, "values": {"band_gap_eV": 6.46, "gap_type": "direct", "valence_top_at": "Γ", "conduction_bottom_at": "Γ", "least_direct_gap_eV": 6.46, "band_gap_with_spin_orbit_eV": 6.46}, "structure": {"cell": {"a": 8.684, "c": 22.08}, "sites": [["Na", "6a", 0, 0, 0.0012], ["Zn", "6a", 0, 0, 0.1465], ["Sc", "6a", 0, 0, 0.3521], ["S", "18b", 0.0047, 0.2985, 0.2469], ["O", "18b", 0.0178, 0.1932, 0.9141], ["O", "18b", 0.0101, 0.2088, 0.1917], ["O", "18b", 0.1383, 0.465, 0.9684], ["O", "18b", 0.1628, 0.4761, 0.2493]], "relaxed_in": "r²SCAN", "starting_structure": "a calculated one from the Materials Project"}, "ground_state": {"method": "r²SCAN", "program": "dft", "energy_above_hull_meV_per_atom": 0, "band_gap_eV": 4.95, "magnetic_order": "none"}, "notes_on_the_results": {"notes": ["Spin–orbit coupling doesn't change the gap in r²SCAN on this structure, and so is taken not to change HSE06's."], "on_the_method": {"known_error": "In our tests on 19 crystals other than halides to which it gave over 6 eV, HSE06 missed the measured gap, mostly an edge of absorption, by 0.65 eV on average, and was usually too narrow."}}, "run_times": {"this_property": ["HSE06 single point with band energies (36 atoms, 16 k-points, bands at 2 k-points): 63 s on 16 vCPUs (Intel Xeon).", "r²SCAN+SOC single point with band energies (36 atoms, 25 k-points, with a search for the band edges over many further k-points): 3.2 min on 16 vCPUs (Intel Xeon).", "Together these used 68 vCPU-minutes.", "Of these, the runs added for a study of the band edges with spin–orbit coupling (methods run: r²SCAN+SOC) used 51 vCPU-minutes.", "A calculation may also rest on runs that weren't added for it."]}}